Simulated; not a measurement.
{"formula": "C23H12OS2", "space_group": "C2", "property": "spin–orbit splittings at the band edges", "method": {"name": "r²SCAN with spin–orbit coupling", "program": "dft", "known_error": "In our tests on 11 semiconductors with no atom heavier than tellurium, r²SCAN's split-off energies were typically 5% under the measured ones (in Carrier and Wei, arXiv:cond-mat/0403409), while its gaps are usually too narrow, and its spin splittings have had only one test against measurement (Sakano et al., arXiv:1205.3005)."}, "notes": ["The bands, and so the gap, were made self-consistent with spin–orbit coupling, with no atom moved.", "Coordinates of k are in the reciprocal axes of the conventional cell."], "caution": "The crystal's structure or ground state is in some doubt; see the notes after the results.", "structure": {"cell": {"a": 39.866, "b": 3.807, "c": 10.13, "beta": 90.46}, "sites": [["C", "4c", 0.0139, 0.0092, 0.2709], ["C", "4c", 0.0325, 0.9824, 0.1579], ["C", "4c", 0.0639, 0.824, 0.1792], ["C", "4c", 0.0639, 0.4629, 0.8215], ["C", "4c", 0.0662, 0.5216, 0.6845], ["C", "4c", 0.0698, 0.7279, 0.3097], ["C", "4c", 0.0892, 0.3042, 0.8935], ["C", "4c", 0.0951, 0.4216, 0.6195], ["C", "4c", 0.0988, 0.5604, 0.3632], ["C", "4c", 0.1075, 0.4433, 0.4862], ["C", "4c", 0.1188, 0.1932, 0.8305], ["C", "4c", 0.1211, 0.2574, 0.6946], ["C", "4c", 0.1288, 0.4779, 0.2769], ["C", "4c", 0.142, 0.2845, 0.4849], ["C", "4c", 0.1465, 0.025, 0.8917], ["C", "4c", 0.1495, 0.1667, 0.6177], ["C", "4c", 0.1555, 0.3055, 0.3614], ["C", "4c", 0.1741, 0.9335, 0.8176], ["C", "4c", 0.1761, 0, 0.681], ["C", "4c", 0.1873, 0.2115, 0.3073], ["C", "4c", 0.1984, 0.2605, 0.1789], ["C", "4c", 0.2316, 0.1485, 0.1598], ["C", "4c", 0.2462, 0.0141, 0.272], ["H", "4c", 0.0106, 0.1234, 0.7162], ["H", "4c", 0.024, 0.0786, 0.0627], ["H", "4c", 0.0413, 0.5503, 0.8715], ["H", "4c", 0.0455, 0.647, 0.6337], ["H", "4c", 0.0822, 0.7766, 0.1036], ["H", "4c", 0.0868, 0.2683, 0.999], ["H", "4c", 0.1457, 0.9653, 0.9962], ["H", "4c", 0.1828, 0.3782, 0.1035], ["H", "4c", 0.195, 0.8024, 0.8658], ["H", "4c", 0.1982, 0.9161, 0.6287], ["H", "4c", 0.229, 0.404, 0.7151], ["H", "4c", 0.2445, 0.1657, 0.0662], ["O", "4c", 0.1309, 0.5392, 0.1598], ["S", "4c", 0.0351, 0.8412, 0.4035], ["S", "4c", 0.2192, 0.0234, 0.4015]], "relaxed_in": "r²SCAN+rVV10", "starting_structure": "a measured one from the Crystallography Open Database"}, "values": {"r²SCAN_gap_without_the_coupling_eV": 0.77, "r²SCAN_gap_with_the_coupling_eV": 0.77, "valence_top_at": "near k = (0.14, 0.26, −0.5)", "conduction_bottom_at": "zone-boundary point k = (0.5, 0.5, −0.5)", "valence_spin_splitting_meV": 0, "conduction_spin_splitting_meV": 0, "conduction_spin_splitting_coefficient_α_eV_Å": "under 0.05"}, "ground_state": {"method": "r²SCAN+rVV10", "program": "dft", "energy_above_hull_meV_per_atom": 226, "magnetic_order": "none"}, "notes_on_the_results": {"notes": ["Without the coupling, neither edge is a threefold level that lies clear of the other bands, so no split-off energy is given.", "Spins at the valence edge: the band's two branches lie within 1 meV of each other. The edge is a valley away from the k-points at which time reversal makes them meet, so it has no linear coefficient.", "Spins at the conduction edge: the band's two branches lie within 1 meV of each other. Near the zone-boundary point k = (0.5, 0.5, −0.5) they have no splitting that is linear in k, or one with a coefficient under 0.05 eV Å.", "The remaining notes are on the crystal's structure and ground state.", "Its volume ends 6% smaller than in the measured structure from which it began. The calculation leaves out thermal and zero-point expansion.", "In our tests on crystals of molecules, so narrow a gap in r²SCAN+rVV10 was typically 25 to 40% narrower than HSE06's, which may itself be too narrow."]}, "run_times": {"this_property": ["r²SCAN single point, 2 runs (76 atoms): 27 s (24 k-points) and 75 s (75 k-points) on 16 vCPUs (Intel Xeon).", "r²SCAN single point with band energies, 2 runs (76 atoms, 45 k-points): 49 s (bands at 39 k-points) and 95 s (bands at 100 k-points) on 16 vCPUs (Intel Xeon).", "r²SCAN+SOC single point with band energies (76 atoms, 40 k-points, with a search for the band edges over many further k-points): 8.0 min on 16 vCPUs (Intel Xeon).", "Together these used 3.2 vCPU-hours."]}}